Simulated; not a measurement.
{"formula": "NiAuSn6", "space_group": "R-3", "property": "plasma frequency and Fermi velocity", "method": {"name": "r²SCAN", "program": "The DFT code and BoltzTraP2 26.3.1", "known_error": "In our tests on 28 metals, its plasma frequencies missed the measured ones by 13% in the median and were mostly too high, most of all in the magnets Fe and FeSn, at 1.7 and 2.6 times the measured."}, "notes": ["BoltzTraP2 interpolated the bands from 4075 irreducible k-points. The sums over the Fermi surface are at 300 K, without spin–orbit coupling. The plasma frequency is Drude's, unscreened. All electrons are taken to have one mean free path λ, which isn't calculated. Correlations that make electrons heavier are left out.", "The remaining notes are on the crystal's structure and ground state.", "r²SCAN puts grey tin, the reference for Sn, about 0.1 eV per atom too far below white tin, the metal (against the real difference in Mehl et al., arXiv:2010.07168). So a metal's formation energy can be about 0.1 eV too high for each Sn atom, as our fit to measured intermetallics also finds, with a wide scatter. That changes its energy above the hull only where elemental Sn is a competing phase."], "values": {"plasma_frequency_eV": 5.44, "rms_fermi_velocity_1e5_m_per_s": 8.05, "resistivity_times_mean_free_path_1e-16_ohm_m2": 14.4, "lowest_plasma_frequency_eV": 5.33, "highest_plasma_frequency_eV": 5.64, "resistivity_times_mean_free_path_along_best_axis_1e-16_ohm_m2": 13.0, "resistivity_times_mean_free_path_along_worst_axis_1e-16_ohm_m2": 15.3}, "structure": {"cell": {"a": 6.415, "c": 16.162}, "sites": [["Ni", "3a", 0, 0, 0], ["Au", "3b", 0, 0, 0.5], ["Sn", "18f", 0.0317, 0.3981, 0.4149]], "relaxed_in": "r²SCAN", "starting_structure": "a calculated one from the Alexandria database"}, "ground_state": {"method": "r²SCAN", "program": "dft", "energy_above_hull_meV_per_atom": 119, "magnetic_order": "none"}, "notes_on_the_results": {"notes": ["The plasma frequency is 5.33 eV in the ab plane and 5.64 along c, with a root mean square of 5.44. On their own k-mesh, these sums have 0.42 states per eV and atom at the Fermi level.", "The resistivity times λ is 15.3 × 10⁻¹⁶ Ω m² in the ab plane and 13.0 along c, with a harmonic mean of 14.4."]}, "run_times": {"this_property": ["r²SCAN single point with band energies (8 atoms, 6×6×6 k-mesh, bands at 74 k-points): 30 s on 4 vCPUs (Intel Xeon).", "r²SCAN single point with band energies, 10 runs (8 atoms, 6×6×6 k-mesh): from 17 s (bands at 568 k-points) to 47 s (bands at 1,342 k-points) on 16 vCPUs (Intel Xeon), summing to 4.8 min.", "BoltzTraP2, band interpolation and Boltzmann transport, 4 runs (8 atoms, 5 bands): from 6 s (74 irreducible k-points) to 13 s (1,342 irreducible k-points) on 4 vCPUs (AMD EPYC), summing to 34 s.", "BoltzTraP2, band interpolation and Boltzmann transport (8 atoms, 5 bands, 4,075 irreducible k-points): 51 s on 32 vCPUs (AMD EPYC).", "Together these used 1.8 vCPU-hours."]}}